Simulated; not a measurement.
{"step": "Ru(EtCp)(dmpd)* + O* → Ru(cyclo[C(CH2CH2)CHCHCHCH])(dmpd)* + OH*", "abbreviations": {"dmpd": "2,4-dimethylpentadienyl, C7H11", "EtCp": "ethylcyclopentadienyl, C7H9"}, "face": "Ru(10-11)", "about": "Part of a network of reactions for the thermal atomic layer deposition of Ru on itself. The slab was cut from the crystal at rev-vdW-DF2's lattice (a = 2.711, c = 4.276 Å), and is 6.5 Å thick, with its lowest 50% of atoms held. In rev-vdW-DF2 its surface energy is 10% above that of the lowest face that was tried, (0001). In rev-vdW-DF2's tests of this slab with Cl, CO and an adatom, a finer k-mesh than the energies' moved an energy of adsorption by up to 0.02 eV (1.0%), a wider cell (where the site was the same) by 0.008 eV (0.4%), and more held layers by 0.09 eV (4.8%), where the percentages are of those energies' mean size.", "method": "Plane-wave PAW DFT in our DFT code. rev-vdW-DF2 made the structures and vibrations, from starts that learned potentials proposed, and r²SCAN+rVV10, optB88-vdW and RPBE are single points on those structures. optB88-vdW is close kin to rev-vdW-DF2, so their agreement shows little, and RPBE has no dispersion, so it binds large fragments too weakly. A star marks what is adsorbed. Each fragment is alone in its cell on a clean face, where a film that grows is crowded and rough. Energies are electronic, with no zero-point energy unless they say so. The slab is Ru96, with its lowest 48 atoms held, in a cell of 1.59 nm² by 25 Å, with a dipole correction. Its k-mesh is 2×2 shifted for structures and 2×2 shifted for energies, which are extrapolated from a Gaussian smearing of 0.2 eV. Each energy had a search for lower electronic states. rev-vdW-DF2's also tested for a magnet, and the other methods have spin only where it found one. Wavenumbers are with the slab held still, so by the reduced mass the stretch of a bond to one of its atoms is too low, by up to about half where that atom is much the lighter. Reactants and products are each at their lowest found, and apart, from runs that aren't among those timed here. For a metal complex that any cycle doses, a whole silane, H2, O2, O3 and N2O, that is only among the forms in which it lands from the gas. Atoms count as bonded within 1.22 times the sum of their covalent radii plus 0.1 Å, and hollows of different stacking aren't told apart.", "search": "The learned potential PET-MAD began 18 scans and 40 guesses with the bonds half made, and refined the lowest, which it also tried at 24 other places. Another learned potential climbed from 32 copies of the lowest tops. DFT tried 3 of the lowest paths, and a lower one may exist. Moves between sites and conformers are taken to be faster than the step. One calculator jumped between all these structures, which is the likely cause of any warning on its trajectory's energy.", "known_errors": ["Against 15 barriers of small molecules on Ru, Rh, Ir and NiAl, derived from measurements (three are those of functionals that match molecular beams, one of them RPBE), the mean absolute error was 0.41 eV (46% of the mean size) in rev-vdW-DF2, 0.50 (55%) in r²SCAN+rVV10, 0.35 (39%) in optB88-vdW and 0.16 (18%) in RPBE. On average rev-vdW-DF2 put the 7 from the gas 0.56 eV (77%) too low, the 5 splittings on the surface 0.29 eV (31%) too low and the 3 recombinations 0.28 eV (22%) too high. In rev-vdW-DF2, 29 differences between them of over 0.2 eV (0.87 on average) were 58% off, and 86% had the right sign. So rev-vdW-DF2 missed our pass mark (0.2 eV and 25%, with differences under 50% off and 85% right in sign). RPBE met it. Trends between faces are barely tested. No measured case had a halogen, a precursor or a large ligand, or was on Mo or a silicide.", "In all 26 whole reactions that were checked against tabulated enthalpies (of metal halides, carbonyls and RuO₄), all four methods put the way from the gaseous precursor to the film too far uphill, by a mean 1.6 to 1.9 eV a molecule (47% to 57% of the mean size). Their spread doesn't show this error, and how it's shared among the steps is unknown.", "A random 162 steps were searched again on PET-MAD alone, about three times as hard and from another seed. In rev-vdW-DF2 its top was over 0.1 eV lower (about 14% of a typical barrier) in 24, and that much higher in 11. Only 10 of the lower ones were converged saddles that lead to the products, and those were at most 0.5 eV lower.", "As a test of the program alone, VASP made r²SCAN+rVV10 single points on the same structures for 1099 steps of smaller fragments without spin. Its barriers differed from our DFT code's by a mean 0.004 eV (0.6% of their mean size), and by at most 0.03."], "outcome": "The top is a saddle that was converged on DFT's forces, with a negative curvature along its mode. DFT relaxations from its two sides gave the structures before and after it. Those could stop at 0.05 eV/Å, so either may be a shelf and no true minimum.", "top_above_the_reactants_eV": {"rev-vdW-DF2": 1.5, "r²SCAN+rVV10": 1.59, "optB88-vdW": 1.58, "RPBE": 1.43, "range": "0.16 eV, 10% of their mean size (0.09 eV without RPBE)"}, "reaction_energy_eV": {"rev-vdW-DF2": -2.93, "r²SCAN+rVV10": -3.24, "optB88-vdW": -2.74, "RPBE": -1.71, "range": "1.53 eV, 58% of their mean size (0.50 eV without RPBE)", "signs": "agree"}, "rates": {"about": "By transition-state theory, at kT/h over the highest in free energy of the top and the two sides, with no tunnelling, diffusion or count of equivalent paths. Where two fragments meet, a constant is per site, and is to be multiplied by both coverages. The adsorbate's atoms vibrate harmonically on a rigid slab, with imaginary modes and those under 50 cm⁻¹ raised to that, which understates the entropy of what is loosely bound.", "°C": [200, 300, 400], "forward": {"rev-vdW-DF2_zero_point_change_to_the_top_eV": -0.15, "rev-vdW-DF2_prefactor_over_the_top_at_300_°C_per_s": "1.2e+12", "log10_rate_constant_per_s": {"rev-vdW-DF2": [-2.4, 0.2, 2.0], "r²SCAN+rVV10": [-3.4, -0.7, 1.3], "optB88-vdW": [-3.2, -0.5, 1.3], "RPBE": [-1.6, 0.8, 2.5], "range": [1.8, 1.5, 1.2], "range_without_RPBE": [1.0, 0.9, 0.7]}}, "backward": {"rev-vdW-DF2_zero_point_change_to_the_top_eV": -0.08, "rev-vdW-DF2_prefactor_over_the_top_at_300_°C_per_s": "4.8e+13", "log10_rate_constant_per_s": {"rev-vdW-DF2": [-32.7, -24.6, -18.9], "r²SCAN+rVV10": [-37.0, -28.1, -21.9], "optB88-vdW": [-31.6, -23.6, -18.1], "RPBE": [-18.9, -13.2, -9.2], "range": [18.1, 14.9, 12.7], "range_without_RPBE": [5.4, 4.5, 3.8]}}}, "in_rev-vdW-DF2": {"apart": {"Ru(EtCp)(dmpd)*": "C to 1 Ru (×5)", "O*": "O to 3 Ru", "Ru(cyclo[C(CH2CH2)CHCHCHCH])(dmpd)*": "Ru to 5 Ru; C to 1 Ru (×8); H to 1 Ru (×2); C to 2 Ru (×2)", "OH*": "O to 3 Ru"}, "along_the_path": {"before": {"eV_against_the_top_on_the_structures_mesh": -0.84, "parting_C20–H23_Å": 1.11, "forming_H23–O36_Å": 2.44, "bonded": "C to 1 Ru (×2); C to 2 Ru (×2); H to 1 Ru (×2); O to 2 Ru"}, "top": {"eV_against_the_top_on_the_structures_mesh": 0.0, "parting_C20–H23_Å": 1.39, "forming_H23–O36_Å": 1.26, "bonded": "C to 1 Ru (×3); C to 2 Ru (×2); O to 2 Ru"}, "after": {"eV_against_the_top_on_the_structures_mesh": -0.74, "parting_C20–H23_Å": 2.52, "forming_H23–O36_Å": 0.98, "bonded": "C to 1 Ru (×3); C to 2 Ru (×2); O to 2 Ru"}}, "at_the_top": {"bonds_to_the_slab_Å": {"C20–Ru(s)": [2.37], "C28–Ru(s)": [2.26], "C30–Ru(s)": [2.25, 2.31], "C32–Ru(s)": [2.25, 2.38], "C34–Ru(s)": [2.31], "O36–Ru(s)": [2.0, 2.0]}, "own_bonds_Å": {"Ru1–C2": 2.14, "Ru1–C5": 2.15, "C2–C5": 1.44, "C5–C6": 1.51, "Ru1–C10": 2.21, "C5–C10": 1.43, "Ru1–C12": 2.16, "C10–C12": 1.43, "Ru1–C13": 2.14, "C12–C13": 1.44, "C12–C16": 1.51, "C20–H23": 1.39, "C20–C24": 1.55, "Ru1–C27": 2.16, "C24–C27": 1.49, "Ru1–C28": 2.24, "C27–C28": 1.46, "Ru1–C30": 2.33, "C28–C30": 1.5, "Ru1–C32": 2.32, "C30–C32": 1.49, "Ru1–C34": 2.24, "C27–C34": 1.46, "C32–C34": 1.5, "H23–O36": 1.26}, "bader_charge_e": -0.99, "bader_charges_e": {"Ru1": 0.71, "C2": -0.11, "C5": -0.07, "C6": 0.03, "C10": -0.1, "C12": -0.07, "C13": -0.11, "C16": 0.03, "C20": -0.34, "C24": 0.09, "C27": -0.08, "C28": -0.21, "C30": -0.26, "C32": -0.26, "C34": -0.21, "O36": -0.93}, "work_function_eV": {"clean": 5.2, "with_it": 4.18}, "d_band_centre_of_the_bonded_atoms_when_clean_eV": -1.38, "largest_move_of_a_slab_atom_Å": 0.12, "wavenumbers_cm-1": "1485i 35 38 46 77 82 112 124 164 169 171 180 190 221 228 241 262 289 304 321 325 353 363 377 399 415 418 419 445 447 499 501 534 540 552 569 597 648 711 752 767 778 805 810 848 849 851 860 869 884 906 916 921 936 958 964 965 980 993 1012 1017 1025 1041 1044 1123 1127 1169 1176 1192 1205 1211 1248 1266 1273 1289 1338 1353 1353 1362 1366 1384 1417 1427 1429 1431 1442 1445 1467 1474 2580 2681 2705 2849 2924 2929 2929 2974 2985 2987 3006 3009 3010 3013 3037 3086 3095 3101 3102", "structure_Å": "Ru1 0.00 0.00 3.86; C2 0.68 1.14 5.53; H3 0.88 2.21 5.35; H4 0.12 0.96 6.44; C5 1.74 0.25 5.10; C6 3.06 0.80 4.61; H7 2.93 1.80 4.17; H8 3.53 0.15 3.86; H9 3.76 0.91 5.46; C10 1.50 -1.15 4.99; H11 2.32 -1.74 4.54; C12 0.23 -1.80 5.02; C13 -0.95 -1.08 5.43; H14 -1.90 -1.57 5.19; H15 -0.98 -0.54 6.38; C16 0.12 -3.19 4.45; H17 0.18 -3.94 5.26; H18 -0.85 -3.34 3.95; H19 0.92 -3.41 3.73; C20 -3.15 2.85 2.05; H21 -2.28 3.46 1.68; H22 -3.87 3.62 2.40; H23 -4.13 2.01 1.54; C24 -2.62 2.01 3.23; H25 -3.42 1.37 3.64; H26 -2.29 2.68 4.04; C27 -1.48 1.16 2.79; C28 -1.61 -0.21 2.31; H29 -2.40 -0.89 2.64; C30 -0.34 -0.62 1.64; H31 0.08 -1.66 1.80; C32 0.58 0.56 1.68; H33 1.68 0.41 1.85; C34 -0.17 1.66 2.36; H35 0.27 2.59 2.73; O36 -5.13 1.26 1.39; Ru(s) -2.71 2.39 -0.23; Ru(s) -1.88 -0.17 0.07; Ru(s) 0.19 -1.85 -0.25; Ru(s) 1.92 0.28 -0.26; Ru(s) -0.10 1.99 0.08; Ru(s) -4.48 0.25 -0.22; Ru(s) -6.49 1.96 0.12"}}, "notes": ["Ru(EtCp)(dmpd)* is taken as it lands from the gas, with no full bond from its Ru to the slab. A form with one may be much lower, and may be the one in which it lands on another face.", "Whatever has over nine atoms other than H is in a wider cell than the rest. Each energy is taken against its own cell's clean slab."], "doubts": ["Some of these results are doubtful; see the notes after them."], "notes_on_the_results": {"doubts": ["Ru(cyclo[C(CH2CH2)CHCHCHCH])(dmpd)* has a ring that lies on the slab, and holds its Ru by only one carbon, so it's well on the way to splitting."]}, "run_times": ["a search for a fragment's poses with the learned potential PET-MAD (131 atoms): 1,392 s on 16 vCPUs (AMD EPYC).", "a search for a step's saddles with the learned potential PET-MAD (132 atoms): 4,725 s on 16 vCPUs (Intel Xeon).", "rev-vdW-DF2 search for a saddle and its ends in our DFT code, with the learned potential PET-MAD choosing the steps, 2 runs (132 atoms): 1,777 to 6,182 s each on 16 vCPUs (AMD EPYC, Intel Xeon).", "rev-vdW-DF2 relaxation of a slab in our DFT code (96 atoms): 107 s on 16 vCPUs (Intel Xeon).", "rev-vdW-DF2 single point on a slab in our DFT code, with a search for lower electronic states, 3 runs (96 to 132 atoms): 45 to 776 s each on 16 vCPUs (AMD EPYC, Intel Xeon).", "r²SCAN+rVV10 single point on a slab in our DFT code, with a search for lower electronic states, 2 runs (96 to 132 atoms): 355 to 422 s each on 16 vCPUs (AMD EPYC, Intel Xeon).", "optB88-vdW single point on a slab in our DFT code, with a search for lower electronic states, 2 runs (96 to 132 atoms): 58 to 61 s each on 16 vCPUs (AMD EPYC).", "RPBE single point on a slab in our DFT code, with a search for lower electronic states, 2 runs (96 to 132 atoms): 39 to 72 s each on 16 vCPUs (AMD EPYC).", "searches for saddles and their ends with a learned potential, and not DFT (132 atoms): 18 s on one shared H100.", "rev-vdW-DF2 force constants of an adsorbate by finite differences in our DFT code, 6 runs (132 atoms): 991 to 2,410 s each on 16 vCPUs (AMD EPYC, Intel Xeon)."]}